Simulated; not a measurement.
{"formula": "Ni2ZrGe", "space_group": "Cmcm", "property": "optical response and colour of a metal", "method": {"name": "r²SCAN", "program": "dft", "known_error": "In our tests on 21 metals, its reflectance near 633 nm missed the measured one by 4 percentage points in the median, but by 19 to 28 in copper, TiN and AuAl₂, and in an earlier test by 38 in VN."}, "notes": ["The spectrum is that of independent particles, without local fields or spin–orbit coupling. The free electrons' damping isn't calculated, but taken as 0.1 eV. The transitions between bands are smeared by 0.1 eV, and their lifetimes, which would smooth peaks and dips, are left out.", "A reflectance is a flat surface's at normal incidence, and the colour is that of its mirror reflection in daylight. They and ε are means over polarisations. The film is free-standing and has that mean ε, and the sunlight is AM1.5G. The sphere is far smaller than the wavelength, and a value for a range is a mean over photon energy.", "The lowest plasmon is taken as the first energy at which ε₁ rises through zero with an ε₂ under 2, or under 5 if that zero is sharp. The strongest peak of energy loss can lie far higher. Over 8 eV ε₁ often grazes zero, so the plasmon can be many eV wide, and another zero could have counted. Its energy hasn't been tested against measurement."], "structure": {"cell": {"a": 3.717, "b": 9.526, "c": 6.435}, "sites": [["Ni", "8f", 0, 0.1306, 0.0549], ["Zr", "4c", 0, 0.4377, 0.25], ["Ge", "4c", 0, 0.7227, 0.25]], "relaxed_in": "r²SCAN", "starting_structure": "a calculated one from the Alexandria database"}, "values": {"unscreened_plasma_energy_of_free_electrons_eV": 3.82, "least_unscreened_plasma_energy_over_polarisations_eV": 2.69, "polarisation_of_plasmon_and_onset": "along a", "lowest_plasmon_eV": 17.61, "interband_onset_eV": null, "reflectance_percent": {"450 nm": 50, "550 nm": 54, "633 nm": 56, "650 nm": 57}, "permittivity_at_633_nm": {"ε1": -1.3, "ε2": 24}, "interband_ε2": {"0.5 eV": 40, "0.75 eV": 30, "1 eV": 25, "1.25 eV": 31, "1.5 eV": 31, "2 eV": 23, "3 eV": 15, "5 eV": 9.3}, "plasmonic_quality_−ε1/ε2_at_633_nm": 0.05, "colour_CIELAB": {"L*": 79, "a*": 0, "b*": 4, "C*": 4}, "sunlight_absorbed_by_an_opaque_piece_percent": 43, "daylight_through_a_10_nm_film_percent": 22, "width_of_hyperbolic_range_eV": 0.0, "absorption_of_a_small_sphere_in_water_um2_per_um3": {"400 to 700 nm": 14, "700 to 1350 nm": 4.3}, "mean_interband_ε2_from_800_to_2500_nm": 30}, "ground_state": {"method": "r²SCAN", "program": "dft", "energy_above_hull_meV_per_atom": 75, "magnetic_order": "none"}, "notes_on_the_results": {"notes": ["The free electrons' plasma energy is 3.82 eV (4.6 along a, 2.7 along b and 3.9 along c). The plasmon is given for light polarised along a, where the crystal conducts best. That polarisation's ε₁ first rises through zero at 0.99 eV, but with an ε₂ of 19 that is too damped to count as a plasmon. The lowest zero that is sharp, or has little loss, is the plasmon at 17.61 eV.", "Up to 8 eV, the mean ε₂ of the transitions between bands has a local peak of 32 at 1.4 eV. For light polarised along a, the ε₂ of the transitions between bands is already over 1 at 0.3 eV, the lowest energy that is looked at, so no onset is given. A clear window, in which it stays under 1 just above the plasmon, is looked for only where the plasmon lies under 5 eV.", "At 633 nm, by axis, ε is −1.9 + 24i along a, −6.9 + 31i along b and 5.1 + 16i along c. Depending on the polarisation, it reflects 58% along a, 65% along b and 46% along c, a contrast of 19 points.", "The absorption of a small sphere of it in water has no strong, clear peak between 0.5 and 5 eV, but rises to 52 μm² per μm³ by 5 eV. The sphere's plasmon needs ε₁ near −3.5 and a small ε₂.", "From 1.77 eV to 3.15 eV, ε₁ is negative for one polarisation and positive for another, and that is the widest of several such stretches. But to count as hyperbolic it has to be larger in size than ε₂ in both, and no such range is 0.05 eV wide. Within that stretch it comes nearest at 2.12 eV, where ε is −1.6 + 21i along a, −6.9 + 22i along b and 6.8 + 18i along c.", "The remaining notes are on the crystal's structure and ground state.", "Another structure of this formula, one from Alexandria in space group P6_3/mmc, lies 43 meV per atom below the crystal."]}, "run_times": {"this_property": ["r²SCAN single point with independent-particle optics (8 atoms, 540 k-points, 270-point k-mesh for the optics, 130 bands, k·p interpolation between the k-points): 81 s on 4 vCPUs (AMD EPYC)."]}}